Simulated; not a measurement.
{"formula": "K4UNb3O12", "space_group": "Im-3m", "property": "Bader charges", "method": {"name": "r²SCAN+U (U = 1 eV on uranium), with Bader's analysis of the density", "program": "our DFT code", "known_error": "In our tests on over 100 crystals, our DFT code's and VASP's mean charges of an element differed by 0.01 e in the median, and by about 0.3 e at most, in perchlorates, where our DFT code's match a calculation with all the electrons."}, "notes": ["A Bader charge is not an oxidation state: in a salt it's usually smaller, and in an alloy it also counts how the atoms share the space.", "Our own script averages the atoms' charges, and gives any maximum of the density on a bond between two like atoms of a non-metal or metalloid to those atoms.", "The values leave out spin–orbit coupling.", "The remaining notes are on the crystal's structure and ground state.", "The ground state's moments on uranium are the spins alone, without the orbital moments that spin–orbit coupling brings. The real moments on uranium, and their order, may be quite different, or they may vanish.", "In our tests on UO₂, CeO₂ and CeF₃, the gap in r²SCAN+U was about 1 to 3 eV too narrow (against the measured gaps in Chen and Kaltsoyannis, J. Phys. Chem. C 126, 11426, 2022; Lukens et al., Chemical Science, 2023; and Itoh et al., Journal of Luminescence, 2009).", "With spin–orbit coupling a gap in r²SCAN+U is usually too narrow, so it needn't be nearer the real one than the gap without.", "r²SCAN+U can choose the wrong magnetic order, or give one to a crystal that really has none."], "caution": "The crystal's structure or ground state is in some doubt; see the notes after the results.", "values": {"mean_charges_e": {"K": 0.84, "U": 2.86, "Nb": 2.88, "O": -1.24}, "mean_basin_volumes_Å3": {"K": 16.3, "U": 14.6, "Nb": 9.1, "O": 13.7}}, "structure": {"cell": {"a": 8.155}, "sites": [["K", "8c", 0.25, 0.25, 0.25], ["U", "2a", 0, 0, 0], ["Nb", "6b", 0, 0.5, 0.5], ["O", "12d", 0.25, 0, 0.5], ["O", "12e", 0.2604, 0, 0]], "relaxed_in": "r²SCAN+U (U = 1 eV on uranium)", "starting_structure": "a calculated one from the Alexandria database"}, "ground_state": {"method": "r²SCAN+U", "program": "our DFT code", "energy_above_hull_meV_per_atom": 33, "magnetic_order": "antiferromagnetic"}, "notes_on_the_results": {"notes": ["The remaining notes are on the crystal's structure and ground state.", "The spins lie 7.1 Å or more apart and hardly couple, so they would be paramagnetic at all but the lowest temperatures.", "The ground state's band edges weren't searched for again with spin–orbit coupling, so its gap with that may be too wide."]}, "run_times": {"this_property": ["Our DFT code, r²SCAN+U single point with Bader charges (40 atoms, 108 k-points, spin-polarised): 82 s on 16 vCPUs (Intel Xeon)."]}}